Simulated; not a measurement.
{"formula": "U2OsC2", "space_group": "I4/mmm", "property": "optical response and colour of a metal", "method": {"name": "r²SCAN", "program": "dft", "known_error": "In our tests on 21 metals, its reflectance near 633 nm missed the measured one by 4 percentage points in the median, but by 19 to 28 in copper, TiN and AuAl₂, and in an earlier test by 38 in VN."}, "notes": ["The spectrum is that of independent particles, without local fields or spin–orbit coupling. The free electrons' damping isn't calculated, but taken as 0.1 eV. The transitions between bands are smeared by 0.1 eV, and their lifetimes, which would smooth peaks and dips, are left out.", "A reflectance is a flat surface's at normal incidence, and the colour is that of its mirror reflection in daylight. They and ε are means over polarisations. The film is free-standing and has that mean ε, and the sunlight is AM1.5G. The sphere is far smaller than the wavelength, and a value for a range is a mean over photon energy.", "These are the figures of the magnetic order that is given, and can change much with that order. The plasma energy and colour can be far off if the moments are false. Correlation, which makes the electrons of a narrow f band heavier, is left out, so the real plasma energies are probably lower. r²SCAN misplaces the f levels of uranium, so the transitions from or to them are unreliable.", "The lowest plasmon is taken as the first energy at which ε₁ rises through zero with an ε₂ under 2, or under 5 if that zero is sharp. The strongest peak of energy loss can lie far higher. Over 8 eV ε₁ often grazes zero, so the plasmon can be many eV wide, and another zero could have counted. Its energy hasn't been tested against measurement.", "The remaining notes are on the crystal's structure and ground state.", "A partly filled 5f shell has several states in r²SCAN, and a calculation can end in one that is up to 0.1 eV per atom above the lowest, with another gap and another ranking of the magnetic orders. In our tests, r²SCAN's volumes for metals with moments on uranium ran from 4% too small to 7% too large. In our tests against measurement, r²SCAN bound uranium's carbides too weakly, by 0.05 to 0.3 eV per atom, and most where they have least carbon.", "DFT can miss strong correlation in the 5f bands of uranium, so the real states at the Fermi level may be quite different.", "r²SCAN can give a metal moments that are too large, or that the real one lacks, and can choose the wrong order."], "caution": "The crystal's structure or ground state is in some doubt; see the notes after the results.", "values": {"unscreened_plasma_energy_of_free_electrons_eV": 2.61, "least_unscreened_plasma_energy_over_polarisations_eV": 0.63, "polarisation_of_plasmon_and_onset": "across c", "lowest_plasmon_eV": 17.26, "interband_onset_eV": null, "reflectance_percent": {"450 nm": 51, "550 nm": 54, "633 nm": 55, "650 nm": 56}, "permittivity_at_633_nm": {"ε1": 0.98, "ε2": 22}, "interband_ε2": {"0.5 eV": 84, "0.75 eV": 51, "1 eV": 37, "1.25 eV": 36, "1.5 eV": 33, "2 eV": 21, "3 eV": 17, "5 eV": 8.4}, "colour_CIELAB": {"L*": 78, "a*": -1, "b*": 2, "C*": 2}, "sunlight_absorbed_by_an_opaque_piece_percent": 42, "daylight_through_a_10_nm_film_percent": 20, "width_of_hyperbolic_range_eV": 0.0, "absorption_of_a_small_sphere_in_water_um2_per_um3": {"400 to 700 nm": 12, "700 to 1350 nm": 4.0}, "mean_interband_ε2_from_800_to_2500_nm": 46}, "structure": {"cell": {"a": 3.447, "c": 12.665}, "sites": [["U", "4e", 0, 0, 0.3544], ["Os", "2a", 0, 0, 0], ["C", "4e", 0, 0, 0.17]], "relaxed_in": "r²SCAN", "starting_structure": "a calculated one from the Materials Project"}, "ground_state": {"method": "r²SCAN", "program": "dft", "energy_above_hull_meV_per_atom": 0, "magnetic_order": "antiferromagnetic"}, "notes_on_the_results": {"notes": ["The free electrons' plasma energy is 2.61 eV (3.2 across c and 0.6 along c). The plasmon is given for light polarised across c, where the crystal conducts best. That polarisation's ε₁ first rises through zero at 0.31 eV, but with an ε₂ of 115 that is too damped to count as a plasmon. The lowest zero that is sharp, or has little loss, is the plasmon at 17.26 eV.", "Up to 8 eV, the mean ε₂ of the transitions between bands has a local peak of 86 at 0.5 eV. For light polarised across c, the ε₂ of the transitions between bands is already over 1 at 0.3 eV, the lowest energy that is looked at, so no onset is given. A clear window, in which it stays under 1 just above the plasmon, is looked for only where the plasmon lies under 5 eV.", "The absorption of a small sphere of it in water has no strong, clear peak between 0.5 and 5 eV, but rises to 56 μm² per μm³ by 5 eV. The sphere's plasmon needs ε₁ near −3.5 and a small ε₂.", "From 7.09 eV to 8 eV, the highest that is looked at, ε₁ is negative for one polarisation and positive for another, and that is the widest of several such stretches. But to count as hyperbolic it has to be larger in size than ε₂ in both, and no such range is 0.05 eV wide. Within that stretch it comes nearest at 7.32 eV, where ε is −1.6 + 6.8i across c and 2.6 + 6.3i along c.", "The remaining notes are on the crystal's structure and ground state.", "The ground state's moments on uranium are the spins alone, without the orbital moments that spin–orbit coupling brings. The real moments on uranium, and their order, may be quite different, and in many such metals they vanish.", "Spin–orbit coupling takes the ground state's density of states at the Fermi level from 0.41 to 0.58 per eV per atom. So large a change may come from a sharp peak, and is then unreliable."]}, "run_times": {"this_property": ["r²SCAN single point with independent-particle optics (10 atoms, 588 k-points, 105 empty bands, spin-polarised): 48 min on 16 vCPUs (AMD EPYC)."]}}